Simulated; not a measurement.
{"formula": "VWMo6", "space_group": "P4/mmm", "property": "optical response and colour of a metal", "method": {"name": "r²SCAN", "program": "our DFT code", "known_error": "In our tests on 21 metals, its reflectance near 633 nm missed the measured one by 4 percentage points in the median, but by 19 to 28 in copper, TiN and AuAl₂, and in an earlier test by 38 in VN."}, "notes": ["The spectrum is that of independent particles, without local fields or spin–orbit coupling. The free electrons' damping isn't calculated, but taken as 0.1 eV. The transitions between bands are smeared by 0.1 eV, and their lifetimes, which would smooth peaks and dips, are left out.", "A reflectance is a flat surface's at normal incidence, and the colour is that of its mirror reflection in daylight. They and ε are means over polarisations. The film is free-standing and has that mean ε, and the sunlight is AM1.5G. The sphere is far smaller than the wavelength, and a value for a range is a mean over photon energy.", "The lowest plasmon is taken as the first energy at which ε₁ rises through zero with an ε₂ under 2, or under 5 if that zero is sharp. The strongest peak of energy loss can lie far higher. Over 8 eV ε₁ often grazes zero, so the plasmon can be many eV wide, and another zero could have counted. Its energy hasn't been tested against measurement."], "structure": {"cell": {"a": 4.43, "c": 6.265}, "sites": [["V", "1a", 0, 0, 0], ["W", "1d", 0.5, 0.5, 0.5], ["Mo", "1b", 0, 0, 0.5], ["Mo", "1c", 0.5, 0.5, 0], ["Mo", "4i", 0, 0.5, 0.2474]], "relaxed_in": "r²SCAN", "starting_structure": "a calculated one from the Open Quantum Materials Database"}, "values": {"unscreened_plasma_energy_of_free_electrons_eV": 6.97, "least_unscreened_plasma_energy_over_polarisations_eV": 6.86, "polarisation_of_plasmon_and_onset": "none, as they are those of the mean ε", "lowest_plasmon_eV": 11.05, "interband_onset_eV": null, "reflectance_percent": {"450 nm": 58, "550 nm": 58, "633 nm": 61, "650 nm": 62}, "permittivity_at_633_nm": {"ε1": -2.3, "ε2": 29}, "interband_ε2": {"0.5 eV": 40, "0.75 eV": 24, "1 eV": 28, "1.25 eV": 32, "1.5 eV": 34, "2 eV": 28, "3 eV": 23, "5 eV": 20}, "plasmonic_quality_−ε1/ε2_at_633_nm": 0.08, "colour_CIELAB": {"L*": 81, "a*": 1, "b*": 0, "C*": 1}, "sunlight_absorbed_by_an_opaque_piece_percent": 34, "daylight_through_a_10_nm_film_percent": 15, "width_of_hyperbolic_range_eV": 0.0, "absorption_of_a_small_sphere_in_water_um2_per_um3": {"400 to 700 nm": 9.6, "700 to 1350 nm": 4.0}, "mean_interband_ε2_from_800_to_2500_nm": 29}, "ground_state": {"method": "r²SCAN", "program": "our DFT code", "energy_above_hull_meV_per_atom": 2, "magnetic_order": "none"}, "repeats": [{"of": "a metal's optical spectrum", "report": ["Where the record gives no value, any figure that this repeat has for it isn't a value either.", "Optical spectrum by independent particles, in VASP with r²SCAN, on the structure that r²SCAN relaxed in our DFT code, without local fields or spin–orbit coupling. It takes from our DFT code what the highest bands add to ε₁. The free electrons' damping isn't calculated, but taken as 0.1 eV. VASP smears the transitions by 0.18 eV, against 0.1 in our DFT code, so more of the lowest ones' absorption can show at 0.5 eV. VASP's usual k-meshes left some of the spectrum's values unsettled, so they are all from a denser run.", "The free electrons' plasma energy is 6.87 eV (7.0 across c and 6.7 along c). The mean ε₁ first rises through zero at 2.14 eV, but with an ε₂ of 28 that is too damped to count as a plasmon. The lowest zero that is sharp, or has little loss, is the plasmon at 11.04 eV.", "The transitions between bands give a mean ε₂ of 52 at 0.5 eV, 28 at 1 eV, 29 at 2 eV, 23 at 3 eV and 20 at 5 eV. Up to 8 eV, it has a peak of 33 at 1.5 eV. It is already over 1 at 0.3 eV, the lowest energy that is looked at, so no onset is given. A clear window, in which it stays under 1 just above the plasmon, is looked for only where the plasmon lies under 5 eV.", "At 633 nm (1.96 eV) the mean ε is −1.1 + 30i, so that −ε₁/ε₂ is 0.04, and a flat surface reflects 61%, as a mean over polarisations.", "It reflects 58% at 450 nm, 58% at 550 nm and 61% at 650 nm. In daylight that is a lightness L* of 81, with a* = 2 (red is positive and green negative) and b* = 0 (yellow is positive and blue negative), for a chroma of 2.", "An opaque piece absorbs 35% of sunlight (AM1.5G), and a free film 10 nm thick, with its ε averaged over directions, would pass 15% of daylight.", "A sphere of it in water, far smaller than the wavelength, has a cross-section for absorption, in μm² for each μm³, of 9.6 from 400 to 700 nm and 4.1 from 700 to 1350 nm, as means over photon energy. It has no strong, clear peak between 0.5 and 5 eV, but rises to 22 by 5 eV. The sphere's plasmon needs ε₁ near −3.5 and a small ε₂.", "From 800 to 2500 nm the transitions between bands give a mean ε₂ of 31. Within that range their ε₂ is 52 at 0.5 eV, 25 at 0.75 eV, 28 at 1 eV, 32 at 1.25 eV and 33 at 1.5 eV.", "From 2.70 eV to 2.80 eV, ε₁ is negative for one polarisation and positive for another, and that is the widest of several such stretches. But to count as hyperbolic it has to be larger in size than ε₂ in both, and no such range is 0.05 eV wide. Within that stretch it comes nearest at 2.76 eV, where ε is −0.47 + 26i across c and 0.43 + 27i along c.", "These values are from the mean of the spectra on several k-meshes, whose plasma energies are 6.5, 6.9 and 7.1 eV. The scatter of the plasma energy between VASP's k-meshes moves the following too much for them to count, so they are set aside: least plasma energy over polarisations, 6.68 eV; plasmonic quality −ε₁/ε₂ at 633 nm, 0.04."]}], "notes_on_the_results": {"notes": ["The free electrons' plasma energy is 6.97 eV (7.0 across c and 6.9 along c). The mean ε₁ first rises through zero at 2.10 eV, but with an ε₂ of 27 that is too damped to count as a plasmon. The lowest zero that is sharp, or has little loss, is the plasmon at 11.05 eV.", "Up to 8 eV, the mean ε₂ of the transitions between bands has a local peak of 34 at 1.6 eV. It is already over 1 at 0.3 eV, the lowest energy that is looked at, so no onset is given. A clear window, in which it stays under 1 just above the plasmon, is looked for only where the plasmon lies under 5 eV.", "The absorption of a small sphere of it in water has no strong, clear peak between 0.5 and 5 eV, but rises to 21 μm² per μm³ by 5 eV. The sphere's plasmon needs ε₁ near −3.5 and a small ε₂.", "From 2.64 eV to 2.73 eV, ε₁ is negative for one polarisation and positive for another, and that is the widest of several such stretches. But to count as hyperbolic it has to be larger in size than ε₂ in both, and no such range is 0.05 eV wide. Within that stretch it comes nearest at 2.66 eV, where ε is −0.39 + 27i across c and 0.40 + 27i along c."]}, "run_times": {"this_property": ["Our DFT code, r²SCAN single point with independent-particle optics (8 atoms, 490 k-points, 78 empty bands, k·p interpolation between the k-points): 24 min on 4 vCPUs (AMD EPYC)."]}}